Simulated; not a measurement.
{"formula": "CdPdNpO6", "space_group": "P-31c", "property": "magnetic ground state among collinear orders", "method": {"name": "r²SCAN", "program": "dft", "known_error": "On compounds of Ce, Yb and the actinides in our tests, it told rightly whether a magnet has a net moment or is an antiferromagnet in 29 of 41, and gave moments to 30 of 43 that have no magnetic order."}, "notes": ["The moments are spins alone, and a site's is that within a sphere whose radius is about 0.4 of its atom's shortest bond.", "The values with spin–orbit coupling rest on a further run, with no atom moved and the spins started along c. All the others leave it out. A small change in an actinide's spin doesn't show that the coupling matters little.", "A partly filled 5f shell has several states in r²SCAN, and a calculation can end in one that is up to 0.1 eV per atom above the lowest, with another gap and another ranking of the magnetic orders.", "The moments on neptunium are the spins alone, without the orbital moment, which opposes the spin and is usually as large or larger. The real moments on neptunium, and their order, may be quite different, or they may vanish.", "r²SCAN puts the filled 5f levels of neptunium too high and the empty ones too low, so the real gap may be much wider than r²SCAN's, as it was by 1.5 to 2 eV in our tests of three dioxides.", "With spin–orbit coupling a gap in r²SCAN is usually too narrow, so it needn't be nearer the real one than the gap without."], "caution": "Some of these results are doubtful; see the notes after them.", "values": {"magnetic_order": "antiferromagnetic", "kind_of_order_is_decided_in_this_method": false, "net_moment_μB_per_formula_unit": 0.0, "site_moments_μB": {"Np": [1.04, -1.04], "O": [0.04, -0.04]}, "with_spin_orbit": {"sizes_of_spin_moments_μB": {"Np": 0.95}}, "without_it_on_the_same_k_points": {"sizes_of_spin_moments_μB": {"Np": 1.04}}, "list_of_orders": [{"order": "the ground state's order (spins opposed in none of the Np–Np pairs at 5.29 Å and all at 5.76 Å)", "energy_meV_per_magnetic_atom": -0.2}, {"order": "spins opposed in 2/3 of the Np–Np pairs at 5.29 Å and half at 5.76 Å", "energy_meV_per_magnetic_atom": -0.2}, {"order": "spins opposed in 2/3 of the Np–Np pairs at 5.29 Å and 2/3 at 5.76 Å", "energy_meV_per_magnetic_atom": -0.2}, {"order": "spins opposed in none of the Np–Np pairs at 5.29 Å and half at 5.76 Å", "energy_meV_per_magnetic_atom": -0.1}, {"order": "parallel spins", "energy_meV_per_magnetic_atom": 0}]}, "structure": {"cell": {"a": 5.291, "c": 9.763}, "sites": [["Cd", "2b", 0, 0, 0], ["Pd", "2c", "1/3", "2/3", 0.25], ["Np", "2d", "2/3", "1/3", 0.25], ["O", "12i", 0.0086, 0.3573, 0.137]], "relaxed_in": "r²SCAN", "starting_structure": "a calculated one from the Alexandria database"}, "ground_state": {"method": "r²SCAN", "program": "dft", "energy_above_hull_meV_per_atom": 51}, "notes_on_the_results": {"notes": ["By their coarse meshes of k-points, the list's energies can be several meV off.", "The lowest orders that were compared lie within 1 meV per magnetic atom of each other, so in this method the crystal would order only below about 10 K, if at all, unless other pairs of spins couple more strongly.", "The magnetic order is undecided, since the lowest states are too close to rank with confidence. One of them has a net moment of 1.0 μB per formula unit, and the values are for another. Spins are parallel out to 5.29 Å, and opposed in all of the Np–Np pairs at 5.76 Å and in all at 7.82 Å. The spins form alternating (001) layers, 4.9 Å apart.", "This is the lowest state found from seven collinear starts. The list's distances and energies, per Np, are from rougher runs with fewer k-points, on the structure relaxed from parallel spins. With the full k-points, and relaxed only where that promised a gain, this state lies 0.2 meV per Np below parallel spins. Relaxing this order promised next to no gain, so its structure is the one to which the parallel start relaxed. The list leaves out further states, from −0.1 up."]}}